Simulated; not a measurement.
{"formula": "La2LuRhO6", "space_group": "P2_1/c", "property": "electric field gradients and quadrupole couplings", "method": {"name": "r²SCAN", "program": "dft", "known_error": "In our tests on 74 crystals, 83 quadrupole couplings of various elements lay typically 10% from the measured ones, and within 25% four times in five, though small ones can be far off."}, "notes": ["The gradients are for atoms at rest. Vzz is the tensor's principal value of largest size. A coupling is the size of eQVzz/h, for the isotope's tabulated quadrupole moment Q (Stone, IAEA, INDC(NDS)-0833, 2021). A site's number counts its element's sites in the structure's order.", "Spin–orbit coupling is left out, which can move the gradients at and beside Lu. In our tests it moved some heavy elements' by next to nothing, and Bi's in Bi₂Se₃ by over half.", "The remaining notes are on the crystal's structure and ground state.", "In our tests on compounds of Rh, Ir, Pd, Pt or Au with oxygen or a halogen, the gap in r²SCAN was typically 30 to 50% narrower than HSE06's, which may itself be too wide."], "caution": "Some of these results are doubtful; see the notes after them.", "structure": {"cell": {"a": 5.683, "b": 5.847, "c": 9.839, "beta": 124.5}, "sites": [["La", "4e", 0.2653, 0.0516, 0.751], ["Lu", "2a", 0, 0, 0], ["Rh", "2d", 0.5, 0, 0.5], ["O", "4e", 0.1564, 0.0334, 0.2579], ["O", "4e", 0.2615, 0.6983, 0.0531], ["O", "4e", 0.3597, 0.2088, 0.0529]], "relaxed_in": "r²SCAN", "starting_structure": "a guess, made by putting other elements into another crystal's structure, and relaxing or resizing it with learned potentials"}, "values": {"sites": {"La": {"Vzz_1e21_V_per_m2": -12.3, "asymmetry": 0.2, "Vzz_axis": "at 60° to its shortest bond (to O)", "isotope": "139La", "quadrupole_coupling_size_MHz": 61.1, "highest_NQR_line_MHz": 13.1}, "Lu": {"Vzz_1e21_V_per_m2": 2.1, "asymmetry": 0.75, "isotope": "175Lu", "quadrupole_coupling_size_MHz": 177, "highest_NQR_line_MHz": 35.7}, "Rh": {"Vzz_1e21_V_per_m2": 1.47, "asymmetry": 0.8}, "O1": {"Vzz_1e21_V_per_m2": 6.86, "asymmetry": 0.22, "isotope": "17O", "quadrupole_coupling_size_MHz": 4.25, "highest_NQR_line_MHz": 1.26}, "O2": {"Vzz_1e21_V_per_m2": 6.56, "asymmetry": 0.46, "isotope": "17O", "quadrupole_coupling_size_MHz": 4.06, "highest_NQR_line_MHz": 1.17}, "O3": {"Vzz_1e21_V_per_m2": 6.56, "asymmetry": 0.5, "isotope": "17O", "quadrupole_coupling_size_MHz": 4.06, "highest_NQR_line_MHz": 1.17}}}, "ground_state": {"method": "r²SCAN", "program": "dft", "energy_above_hull_meV_per_atom": 12, "magnetic_order": "none"}, "notes_on_the_results": {"notes": ["Where the asymmetry is near 1, Vzz's sign and axis say little."]}, "run_times": {"this_property": ["r²SCAN single point with electric field gradients (20 atoms, 150 k-points): 20 s on 16 vCPUs (Intel Xeon)."]}}